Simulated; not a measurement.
{"formula": "PdAuTeO6", "space_group": "C2/c", "property": "effective masses", "method": {"name": "r²SCAN without spin–orbit coupling or phonons, as the bare bands' conductivity masses, averaged over each edge's carriers at 300 K", "program": "The DFT code and BoltzTraP2 26.3.1", "known_error": "We have no test on magnets, whose masses depend strongly on the functional."}, "notes": ["A carrier's mass is the harmonic mean over directions.", "The distance to the next band is the least at one k-point, among the states within 0.1 eV of the edge.", "Spin–orbit coupling on its heavy atoms can change the masses markedly.", "The moments are held in their order, which a real crystal may have lost at 300 K. Another order, even of nearly the same energy, can halve or double a heavy mass.", "The remaining notes are on the crystal's structure and ground state.", "r²SCAN can choose the wrong magnetic order, or give one to a crystal that really has none."], "caution": "Some of these results are doubtful; see the notes after them.", "values": {"electron_mass_mₑ": 1.2, "electron_masses_by_direction_mₑ": {"at 19° from the normal to the ab plane": 0.84, "at 19° from a": 1.1, "along b": 3.0}, "electron_density_of_states_mass_mₑ": 2.3, "effective_density_of_conduction_states_at_300_K_per_cm3": 8.5e+19, "distance_to_the_next_conduction_band_of_its_spin_eV": 0.08, "hole_mass_mₑ": 2.5, "hole_masses_by_direction_mₑ": {"at 4° from [10−1]": 1.9, "along b": 2.7, "at 30° from [101]": 3.1}, "hole_density_of_states_mass_mₑ": 4.1, "effective_density_of_valence_states_at_300_K_per_cm3": 2.1e+20, "distance_to_the_next_valence_band_of_its_spin_eV": 0.0}, "structure": {"cell": {"a": 5.094, "b": 9.191, "c": 9.672, "beta": 94.94}, "sites": [["Pd", "4e", 0, 0.3735, 0.25], ["Au", "4a", 0, 0, 0], ["Te", "4e", 0, 0.7044, 0.25], ["O", "8f", 0.1571, 0.4592, 0.8616], ["O", "8f", 0.19, 0.1462, 0.8661], ["O", "8f", 0.2039, 0.2213, 0.357]], "relaxed_in": "r²SCAN", "starting_structure": "a calculated one from the Alexandria database"}, "ground_state": {"method": "r²SCAN", "program": "dft", "energy_above_hull_meV_per_atom": 55, "magnetic_order": "antiferromagnetic", "kind_of_order_is_decided_in_this_method": false}, "notes_on_the_results": {"notes": ["The gap of these bands, 0.29 eV, is well under HSE06's, 1.33, so their edges may be other states than the real ones, or have other shapes.", "The magnetic cell is twice as large as the crystal's primitive cell. That folds the bands, so the next band can be the same one, brought from another wavevector.", "The remaining notes are on the crystal's structure and ground state.", "The crystal's relaxation began in space group P-31c with 18 atoms in the primitive cell, and didn't keep that symmetry.", "The magnetic order is undecided, since the states that were compared may fill their orbitals differently.", "Against the structure on which the magnetic orders were first compared, the lowest one's relaxation strains the crystal by up to 4.8% and shifts atoms by up to 0.40 Å.", "The ground state's band edges weren't searched for again with spin–orbit coupling, so its gap with that may be too wide.", "Without a U, the gap in r²SCAN of a compound with moments on an open d shell can be several times too narrow."]}, "run_times": {"this_property": ["r²SCAN single point with band energies, 7 runs (36 atoms, 300 k-points, spin-polarised): from 1.8 min (bands at 2 k-points) to 4.0 min (bands at 320 k-points) on 16 vCPUs (AMD EPYC), summing to 21 min.", "BoltzTraP2, band interpolation and Boltzmann transport (36 atoms, 8 bands, 724 irreducible k-points): 16 s on 4 vCPUs (Intel Xeon).", "Together these used 5.7 vCPU-hours."]}}